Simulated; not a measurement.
{"formula": "PuIn3", "space_group": "Pm-3m", "property": "surface energy and work function", "of": {"face": "(1 1 0)", "terminations": ["2 In, with PuIn at 1.64 Å beneath it as cut", "PuIn, with 2 In at 1.64 Å beneath it as cut"]}, "method": {"name": "r²SCAN on a slab", "program": "dft", "known_error": "In our r²SCAN tests on four faces of Fe and Ni, work functions were 0.25 to 1.0 eV too low, and Fe's mean surface energy matched measurement; other magnets' are untested."}, "notes": ["The slab was started in the crystal's magnetic order, and no other was tried at the face.", "Its f electrons can settle in other orbitals than the crystal's, which isn't checked directly. In our tests that moved a metal's surface energy by about 0.1 J/m², and made an oxide's far too high.", "The surface stress is rough: in our test on one face of a metal, it went from 0.8 to 1.9 N/m with the mesh and the thickness.", "The moments are sizes, for each element's outermost atoms, however deep those lie. Each is within a sphere whose radius is about 0.4 of its atom's shortest bond, so a change in that bond at the face changes the value by that alone.", "The cut breaks 19.6 In–In (3.28 to 3.29 Å) and 19.6 Pu–In (3.28 to 3.29 Å) bonds per nm², for the two new faces together.", "The slab's two sides differ, so its energy and stress are their means, and any pair of numbers is in the order of the terminations.", "The slab is bare and stoichiometric. A learned potential (PET-OMat) chose its cut and starting positions, from which r²SCAN relaxed it, with its middle held. A reconstruction may have been missed, and no other thickness was tried.", "The values leave out spin–orbit coupling.", "The remaining notes are on the crystal's structure and ground state.", "A partly filled 5f shell has several states in r²SCAN, and a calculation can end in one that is up to 0.1 eV per atom above the lowest, with another gap and another ranking of the magnetic orders. In our tests, r²SCAN's volumes for metals with moments on plutonium ran from 6% too small to 10% too large.", "The ground state's moments on plutonium are the spins alone, without the orbital moments that spin–orbit coupling brings. The real moments on plutonium, and their order, may be quite different, and in many such metals they vanish.", "DFT can miss strong correlation in the 5f bands of plutonium, so the real states at the Fermi level may be quite different.", "r²SCAN can give a metal moments that are too large, or that the real one lacks, and can choose the wrong order."], "caution": "The crystal's structure or ground state is in some doubt; see the notes after the results.", "values": {"mean_surface_energy_J_per_m2": 1.0, "work_function_eV": [4.03, 3.25], "mean_tensile_surface_stress_averaged_over_directions_N_per_m": 0.4, "outer_atoms_move_out_from_slab_middle_A": [{"In": -0.14}, {"Pu": 0.01, "In": 0.0}], "moment_within_spheres_of_topmost_atoms_μB": [{"Pu": 5.26}, {"Pu": 5.42}], "their_moment_within_spheres_in_the_crystal_μB": [{"Pu": 5.3}, {"Pu": 5.3}]}, "structure": {"cell": {"a": 4.65}, "sites": [["Pu", "1a", 0, 0, 0], ["In", "3c", 0, 0.5, 0.5]], "relaxed_in": "r²SCAN", "starting_structure": "a measured one from the Crystallography Open Database", "slab": {"atoms": 16, "thickness_A": 13.1, "surface_cell": {"a": 4.66, "b": 6.57, "gamma": 90.0}}}, "ground_state": {"method": "r²SCAN", "program": "dft", "energy_above_hull_meV_per_atom": 0, "magnetic_order": "antiferromagnetic"}, "notes_on_the_results": {"notes": ["Another cut of this face gives 1.03 J/m².", "Another cut of this face gives 1.07 J/m².", "The remaining notes are on the crystal's structure and ground state.", "Learned potentials relaxed some other structures of this formula and put them higher, and DFT didn't calculate them, so one may still be lower.", "In its magnetic order, a distortion strains the crystal by up to 0.3%, which is averaged out in the structure that is given."]}, "run_times": {"this_property": ["The learned potential PET-OMat, first guess at the structure, which DFT may not use (8 atoms): 7 s on 4 vCPUs (Intel Xeon).", "The learned potential PET-OMat, screening and relaxations of candidate slabs, 3 runs (at most 96 atoms): from 31 s (1 face) to 85 s (9 faces) on 16 vCPUs (AMD EPYC), summing to 2.7 min.", "r²SCAN relaxation in a fixed cell, with its SCF unconverged, 3 runs (spin-polarised, cell with vacuum): from 6.4 min (24 atoms, 36 k-points) to 8.2 min (32 atoms, 24 k-points) on 16 vCPUs (AMD EPYC), summing to 21 min.", "r²SCAN relaxation in a fixed cell (32 atoms, 24 k-points, spin-polarised, cell with vacuum, 6 steps): 54 min on 32 vCPUs (AMD EPYC).", "r²SCAN relaxation in a fixed cell, 4 runs (spin-polarised, cell with vacuum): from 16 min to 40 min (both of those: 32 atoms, 24 k-points, 4 steps) on 16 vCPUs (AMD EPYC), summing to 2.0 h.", "r²SCAN single point, 4 runs (spin-polarised): from 21 s (16 atoms, 540 k-points) to 8.3 min (32 atoms, 54 k-points, cell with vacuum) on one H100 GPU, summing to 13 min.", "r²SCAN single point, 2 runs (8 atoms, spin-polarised): 1.9 min (1,134 k-points) and 6.1 min (1,125 k-points) on 4 vCPUs (Intel Xeon 6975P-C).", "r²SCAN single point, 2 runs (spin-polarised, cell with vacuum): 18 min (16 atoms, 108 k-points) and 51 min (32 atoms, 54 k-points) on 32 vCPUs.", "r²SCAN single point (8 atoms, 1,080 k-points, spin-polarised): 37 s on 16 vCPUs (AMD EPYC).", "r²SCAN single point, with its SCF unconverged, 3 runs (spin-polarised, cell with vacuum): from 9.9 min (16 atoms, 108 k-points) to 47 min (32 atoms, 54 k-points) on 16 vCPUs (AMD EPYC), summing to 78 min.", "Together these used 126 vCPU-hours and 13 min of an H100.", "These runs were for 5 cuts of its faces together."]}}